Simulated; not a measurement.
{"formula": "HgCr2O4", "space_group": "Fd-3m", "property": "effective masses", "method": {"name": "r²SCAN+U without spin–orbit coupling or phonons, as the bare bands' conductivity masses, averaged over each edge's carriers at 300 K", "program": "The DFT code and BoltzTraP2 26.3.1"}, "notes": ["The distance to the next band is the least at one k-point, among the states within 0.1 eV of the edge.", "A density-of-states mass is that of one band with both spins which would hold as many carriers.", "The moments are held in their order, which a real crystal may have lost at 300 K. Another order, even of nearly the same energy, can halve or double a heavy mass.", "These masses can depend strongly on the U, and with the same U two codes differed by a quarter in one of our tests. Real carriers in such a crystal may hop as small polarons, which are left out.", "Coordinates of k are in the reciprocal axes of the conventional cell.", "The remaining notes are on the crystal's structure and ground state.", "In our tests on oxides, the gap in r²SCAN with a U missed measured ones by 0.5 eV on average, and was about as often too wide as too narrow.", "r²SCAN+U can choose the wrong magnetic order, or give one to a crystal that really has none."], "caution": "Some of these results are doubtful; see the notes after them.", "structure": {"origin_choice": 2, "cell": {"a": 8.698}, "sites": [["Hg", "8a", 0.125, 0.125, 0.125], ["Cr", "16d", 0.5, 0.5, 0.5], ["O", "32e", 0.2708, 0.2708, 0.2708]], "relaxed_in": "r²SCAN+U (U = 1 eV on Cr)", "starting_structure": "a measured one from the Crystallography Open Database"}, "values": {"electron_mass_mₑ": 0.32, "electron_density_of_states_mass_mₑ": 0.19, "effective_density_of_conduction_states_at_300_K_per_cm3": 2.1e+18, "conduction_bottom_at": "Γ", "distance_to_the_next_conduction_band_of_its_spin_eV": 1.88, "distance_to_the_conduction_bottom_of_the_other_spin_eV": 0.41, "hole_mass_mₑ": 5.5, "hole_density_of_states_mass_mₑ": 17, "effective_density_of_valence_states_at_300_K_per_cm3": 1.7e+21, "valence_top_at": "near k = (0.81, 0.34, 0.34)", "distance_to_the_next_valence_band_of_its_spin_eV": 0.0, "distance_to_the_valence_top_of_the_other_spin_eV": 0.9}, "ground_state": {"method": "r²SCAN+U", "program": "dft", "energy_above_hull_meV_per_atom": 9, "magnetic_order": "ferromagnetic"}, "notes_on_the_results": {"notes": ["The gap of these bands, 1.15 eV, is well under HSE06's, 2.42, but HSE06 can overstate the gaps of such compounds, so either may be the nearer.", "The remaining notes are on the crystal's structure and ground state.", "The gap depends on the magnetic order: on the k-points of the final runs in r²SCAN+U, an order with opposed spins at +3.3 meV per Cr has a gap about 0.3 eV wider than the given order's."], "on_the_method": {"known_error": "We have no test on magnets or on bands as narrow as its holes', whose masses depend strongly on the functional and the U, and whose real carriers often hop as small polarons."}}, "run_times": {"this_property": ["r²SCAN+U single point with band energies, 2 runs (14 atoms, 6×6×6 k-mesh, spin-polarised): 13 s (bands at 1 k-point) and 14 s (bands at 20 k-points) on 4 vCPUs (AMD EPYC).", "r²SCAN+U single point with band energies, 5 runs (14 atoms, 6×6×6 k-mesh, spin-polarised): from 13 s (bands at 124 k-points) to 22 s (bands at 320 k-points) on 16 vCPUs, summing to 94 s.", "BoltzTraP2, band interpolation and Boltzmann transport (14 atoms, 8 bands, 474 irreducible k-points): 17 s on 4 vCPUs (Intel Xeon).", "Together these used 28 vCPU-minutes."]}}